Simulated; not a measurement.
{"material": "amorphous Ta₀.₆Ge₀.₄O₂.₃ on Ge₇Sn", "family": "amorphous insulators on silicon, germanium and other cubic channels", "design": {"channel": "Ge7Sn", "host": "Ta", "guest": "Ge", "share": 0.4, "nitrogen": 0}, "what": "one periodic stack of amorphous Ta₀.₆Ge₀.₄O₂.₃ and Ge₇Sn(001), with two interfaces", "formula": "Sn12Ta24Ge92O108", "method": "A stack is periodic, with two abrupt interfaces on Ge₇Sn(001), and has no native oxide, interlayer, hydrogen or fixed charge. The insulator has just enough extra anions to take the electrons of the faces' cut bonds. The channel is an unstrained, ordered cell of eight atoms, and not a random alloy. The insulator was melted and quenched between the faces by the learned potential PET-MAD, with every mass set to 25 u, under restraints that keep the channel whole, its back bonds free of anions, the anions apart and the film unpolarised. Then r²SCAN relaxed it for up to about eight steps at one k-point, with the channel's inner planes held, and lined up the two sides by the potentials at their atoms. The insulator's edges are medians over 6 cells of the glass alone, which PET-MAD quenched and r²SCAN relaxed. They are from PBE0 with 1/ε∞ of exact exchange, in one snapshot of PET-MAD's zero-point and 300 K vibrations. The channel's edges are HSE06's at r²SCAN's lattice, with the valence edge raised as spin–orbit coupling raises r²SCAN's. The code is our DFT code, but for the channel's lattice and spin–orbit shift and the glass's ε∞, which are VASP's.", "check_against_measurements": {"summary": "This method failed its check, against internal photoemission from one group on 12 channels and photoemission from seven groups on silicon. Between channels, a change in the insulator's conduction edge over the channel's valence edge was 0.68 eV off (root mean square), where 0.5 was allowed and predicting no change gives 0.70. A change of insulator was 0.69 eV off for electrons, against 0.64, and 0.87 for holes, against 0.92. Without silica, both were about twice as far off as predicting no change. Against internal photoemission, the conduction edges of insulators other than silica lay 0.5 eV too low on silicon, on average, and 0.5 eV too high on germanium. Barriers for holes were 0.7 eV too high on average, and Al₂O₃'s and HfO₂'s on silicon 0.9 to 2.3 eV too high. Nine of the alloy channels weren't compared, SiGe among them. The channel's gap, which the barrier for electrons subtracts, is unchecked, as are the density, the permittivity and the bonds.", "properties": {}}, "caveats": ["The potential feels no long-range field, and it sets where the ions near the interface end up, and so the interface's dipole. Melting eight pairs again in r²SCAN moved their mean barriers by up to 0.7 eV, and the standard errors leave that out.", "A stack has a gap if r²SCAN gives it over 0.3 eV at its one k-point. The others are averaged in, and the mean is unsound if they are the majority.", "By our own rule, a cell is partly crystallised if its cations' strongest Bragg peak is over half a perfect crystal's. Glassy ones have 0.15 to 0.4 of it, and some lie between.", "The hybrid's gaps of these glasses can miss those of real films by about 2 eV either way. Silica's is 9.9 eV against a measured 8.9 (Afanas'ev and Stesmans, 2000)."], "caution": "Some of these results are doubtful; see the notes after them.", "this_stack": {"electron_barrier_ev": 2.266, "hole_barrier_ev": 3.972, "r2scan_gap_at_one_k_point_ev": 0.415}, "mean_of_all_stacks": {"electron_barrier_ev": 2.188, "hole_barrier_ev": 4.051, "percent_with_a_gap": 90.0}, "partly_crystallised": false, "strongest_bragg_peak_of_the_cations": 0.252, "mean_atom_of_the_channel_faces": {"bonds_to_insulator_anions": 2.062, "bonds_to_insulator_cations": 0.0, "bonds_along_the_face": 0.0, "share_with_under_four_bonds": 0.062}, "largest_force_left_ev_angstrom": 0.151, "quench_ps": 14.7, "structure_from_learned_potential": {"lattice_angstrom": [[11.592, 0.0, 0.0], [0.0, 11.592, 0.0], [0.0, 0.0, 33.702]], "sites_fractional": [["Ge", 0.0034, 0.0273, 0.4254], ["Ge", 0.201, 0.2391, 0.4261], ["Ge", 0.0264, 0.495, 0.4286], ["Ge", 0.2512, 0.872, 0.4492], ["Ge", 0.4979, 0.9749, 0.4286], ["Ge", 0.6949, 0.2673, 0.4423], ["Ge", 0.516, 0.5301, 0.4252], ["Ge", 0.7131, 0.7384, 0.4286], ["Ge", 0.1213, 0.3742, 0.3788], ["Sn", 0.3758, 0.1332, 0.3921], ["Ge", 0.1293, 0.8957, 0.3876], ["Sn", 0.3405, 0.6518, 0.3964], ["Ge", 0.6225, 0.3889, 0.3848], ["Sn", 0.8435, 0.1491, 0.3929], ["Ge", 0.6187, 0.8695, 0.3813], ["Sn", 0.8826, 0.6335, 0.3925], ["Ge", 0.9904, 0.2487, 0.3432], ["Ge", 0.2551, 0.0055, 0.3434], ["Ge", 0.0086, 0.7584, 0.346], ["Ge", 0.2539, 0.5006, 0.3437], ["Ge", 0.5042, 0.2569, 0.3446], ["Ge", 0.7469, 0.9993, 0.3446], ["Ge", 0.4898, 0.7421, 0.3439], ["Ge", 0.7575, 0.5034, 0.3446], ["Ge", 0.125, 0.125, 0.3024], ["Ge", 0.375, 0.375, 0.3024], ["Ge", 0.125, 0.625, 0.3024], ["Ge", 0.375, 0.875, 0.3024], ["Ge", 0.625, 0.125, 0.3024], ["Ge", 0.875, 0.375, 0.3024], ["Ge", 0.625, 0.625, 0.3024], ["Ge", 0.875, 0.875, 0.3024], ["Ge", 0.0041, 0.9959, 0.2608], ["Ge", 0.2459, 0.2541, 0.2608], ["Ge", 0.0041, 0.4959, 0.2608], ["Ge", 0.2459, 0.7541, 0.2608], ["Ge", 0.5041, 0.9959, 0.2608], ["Ge", 0.7459, 0.2541, 0.2608], ["Ge", 0.5041, 0.4959, 0.2608], ["Ge", 0.7459, 0.7541, 0.2608], ["Ge", 0.125, 0.375, 0.2164], ["Sn", 0.375, 0.125, 0.2164], ["Ge", 0.125, 0.875, 0.2164], ["Sn", 0.375, 0.625, 0.2164], ["Ge", 0.625, 0.375, 0.2164], ["Sn", 0.875, 0.125, 0.2164], ["Ge", 0.625, 0.875, 0.2164], ["Sn", 0.875, 0.625, 0.2164], ["Ge", 0.0041, 0.2541, 0.172], ["Ge", 0.2459, 0.9959, 0.172], ["Ge", 0.0041, 0.7541, 0.172], ["Ge", 0.2459, 0.4959, 0.172], ["Ge", 0.5041, 0.2541, 0.172], ["Ge", 0.7459, 0.9959, 0.172], ["Ge", 0.5041, 0.7541, 0.172], ["Ge", 0.7459, 0.4959, 0.172], ["Ge", 0.125, 0.125, 0.1304], ["Ge", 0.375, 0.375, 0.1304], ["Ge", 0.125, 0.625, 0.1304], ["Ge", 0.375, 0.875, 0.1304], ["Ge", 0.625, 0.125, 0.1304], ["Ge", 0.875, 0.375, 0.1304], ["Ge", 0.625, 0.625, 0.1304], ["Ge", 0.875, 0.875, 0.1304], ["Ge", 0.0105, 0.9908, 0.0861], ["Ge", 0.2394, 0.2604, 0.0883], ["Ge", 0.0092, 0.4926, 0.0896], ["Ge", 0.2512, 0.7545, 0.0842], ["Ge", 0.4972, 0.0012, 0.0905], ["Ge", 0.7493, 0.2481, 0.0882], ["Ge", 0.5121, 0.4974, 0.0845], ["Ge", 0.7476, 0.7521, 0.0891], ["Ge", 0.1368, 0.3915, 0.0424], ["Sn", 0.3629, 0.1259, 0.0447], ["Ge", 0.1324, 0.8734, 0.0367], ["Sn", 0.4331, 0.6768, 0.0411], ["Ge", 0.6338, 0.3683, 0.0417], ["Sn", 0.8679, 0.1078, 0.0424], ["Ge", 0.5992, 0.8558, 0.0511], ["Sn", 0.8777, 0.6163, 0.0453], ["Ge", 0.9983, 0.2633, 0.0067], ["Ge", 0.2812, 0.9783, 0.9921], ["Ge", 0.9899, 0.7506, 0.9952], ["Ge", 0.2851, 0.5261, 0.9856], ["Ge", 0.5169, 0.2302, 0.0014], ["Ge", 0.6983, 0.9962, 0.004], ["Ge", 0.4703, 0.7696, 0.9693], ["Ge", 0.7917, 0.4553, 0.9992], ["O", 0.2574, 0.5954, 0.6255], ["O", 0.3744, 0.3394, 0.6255], ["O", 0.0277, 0.9396, 0.8045], ["O", 0.6263, 0.9931, 0.8181], ["O", 0.3724, 0.3453, 0.8708], ["O", 0.6919, 0.607, 0.6507], ["O", 0.949, 0.9394, 0.465], ["Ta", 0.0865, 0.5699, 0.6091], ["O", 0.9328, 0.0536, 0.5302], ["O", 0.8482, 0.0854, 0.8262], ["Ta", 0.3441, 0.7085, 0.6025], ["O", 0.5432, 0.4357, 0.9188], ["O", 0.8136, 0.3916, 0.7728], ["O", 0.1142, 0.8384, 0.6972], ["Ge", 0.1821, 0.5166, 0.8226], ["Ta", 0.3603, 0.0281, 0.6263], ["Ge", 0.1109, 0.1841, 0.7485], ["O", 0.7006, 0.9738, 0.952], ["O", 0.9822, 0.4897, 0.8989], ["O", 0.6703, 0.7886, 0.8817], ["O", 0.0741, 0.1649, 0.9757], ["O", 0.4158, 0.3694, 0.549], ["O", 0.0607, 0.6824, 0.9511], ["O", 0.6246, 0.6677, 0.8095], ["Ta", 0.0139, 0.1855, 0.541], ["Ta", 0.5043, 0.2981, 0.5914], ["O", 0.8401, 0.7967, 0.5433], ["O", 0.4716, 0.0136, 0.5184], ["Ta", 0.3679, 0.3783, 0.4961], ["Ge", 0.3428, 0.8155, 0.7988], ["O", 0.0697, 0.4461, 0.6451], ["O", 0.2315, 0.7458, 0.4754], ["O", 0.4941, 0.6513, 0.6048], ["O", 0.6341, 0.133, 0.0054], ["O", 0.2567, 0.4492, 0.6973], ["O", 0.3209, 0.7687, 0.8467], ["O", 0.3144, 0.5236, 0.9256], ["O", 0.8647, 0.693, 0.8958], ["Ge", 0.9202, 0.352, 0.8962], ["Ta", 0.835, 0.9183, 0.5058], ["O", 0.1034, 0.2657, 0.7044], ["O", 0.4675, 0.5872, 0.8593], ["Ta", 0.2819, 0.2562, 0.8339], ["O", 0.9319, 0.5892, 0.5872], ["O", 0.311, 0.5277, 0.5015], ["O", 0.1621, 0.1735, 0.5238], ["O", 0.5911, 0.4353, 0.6004], ["O", 0.4868, 0.2313, 0.9495], ["O", 0.9091, 0.3299, 0.8438], ["O", 0.7965, 0.6069, 0.7298], ["Ge", 0.9111, 0.6601, 0.5425], ["O", 0.3948, 0.9558, 0.7945], ["O", 0.3895, 0.7465, 0.9244], ["O", 0.4309, 0.7144, 0.7741], ["O", 0.2279, 0.1504, 0.8673], ["O", 0.3236, 0.5274, 0.8037], ["Ta", 0.3403, 0.6453, 0.8863], ["O", 0.7112, 0.0163, 0.5162], ["O", 0.1624, 0.3728, 0.8327], ["O", 0.6918, 0.8162, 0.6965], ["O", 0.9272, 0.3949, 0.4503], ["O", 0.6945, 0.067, 0.6853], ["O", 0.102, 0.548, 0.4695], ["Ta", 0.4843, 0.5819, 0.802], ["O", 0.4894, 0.4179, 0.4622], ["O", 0.2901, 0.7147, 0.5522], ["O", 0.5962, 0.2144, 0.5509], ["O", 0.1757, 0.5995, 0.8688], ["O", 0.2169, 0.0743, 0.6481], ["O", 0.1067, 0.0377, 0.7356], ["O", 0.6213, 0.6258, 0.4464], ["Ta", 0.5717, 0.181, 0.6897], ["Ge", 0.7646, 0.6847, 0.6872], ["Ge", 0.7631, 0.9489, 0.7055], ["O", 0.8958, 0.7109, 0.6631], ["O", 0.079, 0.5735, 0.7927], ["Ge", 0.688, 0.4604, 0.9141], ["O", 0.0392, 0.7107, 0.5225], ["O", 0.2541, 0.2682, 0.9329], ["O", 0.0198, 0.2503, 0.9073], ["Ta", 0.7459, 0.6835, 0.8467], ["O", 0.402, 0.1289, 0.5838], ["O", 0.372, 0.2043, 0.5002], ["Ta", 0.018, 0.6485, 0.8997], ["O", 0.9747, 0.2125, 0.7701], ["O", 0.3792, 0.4065, 0.984], ["O", 0.7744, 0.3358, 0.9081], ["O", 0.2239, 0.0072, 0.5734], ["O", 0.7494, 0.8255, 0.47], ["O", 0.8684, 0.8067, 0.9693], ["O", 0.6557, 0.306, 0.7144], ["O", 0.4338, 0.1998, 0.8146], ["O", 0.6003, 0.1619, 0.4645], ["O", 0.8525, 0.9268, 0.8968], ["O", 0.4175, 0.9092, 0.9815], ["Ta", 0.5058, 0.0732, 0.7929], ["Ge", 0.7701, 0.9672, 0.8061], ["O", 0.3603, 0.8644, 0.6213], ["O", 0.7296, 0.3452, 0.4863], ["Ta", 0.1443, 0.1503, 0.924], ["Ge", 0.6688, 0.3581, 0.7625], ["Ta", 0.9764, 0.9297, 0.8609], ["O", 0.3965, 0.8567, 0.4325], ["O", 0.6167, 0.7624, 0.9573], ["Ge", 0.109, 0.4149, 0.6952], ["O", 0.0166, 0.946, 0.6166], ["O", 0.4299, 0.2692, 0.7008], ["Ge", 0.1178, 0.05, 0.6093], ["Ge", 0.3789, 0.3881, 0.6751], ["O", 0.9035, 0.3617, 0.9793], ["O", 0.236, 0.3405, 0.4629], ["O", 0.2586, 0.9815, 0.4864], ["O", 0.9381, 0.3254, 0.5292], ["Ta", 0.08, 0.8854, 0.7551], ["Ta", 0.0048, 0.8319, 0.6583], ["O", 0.7444, 0.5302, 0.9559], ["O", 0.2156, 0.8185, 0.7715], ["O", 0.2248, 0.2097, 0.7801], ["O", 0.0613, 0.0321, 0.8886], ["O", 0.2311, 0.0216, 0.9453], ["Ta", 0.9371, 0.5983, 0.7622], ["O", 0.4613, 0.0556, 0.6651], ["O", 0.5582, 0.4575, 0.7753], ["O", 0.088, 0.7296, 0.6215], ["O", 0.5828, 0.2282, 0.6366], ["O", 0.0538, 0.7914, 0.8715], ["O", 0.0426, 0.1759, 0.5955], ["O", 0.0154, 0.4998, 0.7227], ["O", 0.1413, 0.5311, 0.5589], ["Ta", 0.7511, 0.8338, 0.93], ["O", 0.8277, 0.8413, 0.8256], ["Ge", 0.5898, 0.1092, 0.5147], ["Ta", 0.3985, 0.354, 0.9279], ["Ta", 0.3147, 0.0772, 0.5272], ["O", 0.5328, 0.0939, 0.7409], ["O", 0.0947, 0.1401, 0.445], ["Ta", 0.853, 0.2443, 0.8035], ["O", 0.7921, 0.9766, 0.7554], ["Ge", 0.8597, 0.4152, 0.4964], ["O", 0.7091, 0.5408, 0.8709], ["O", 0.8429, 0.5598, 0.5099], ["O", 0.9752, 0.7525, 0.7516], ["O", 0.4786, 0.505, 0.6745], ["O", 0.6811, 0.231, 0.7933], ["O", 0.8618, 0.6158, 0.8117], ["Ge", 0.5654, 0.5454, 0.6346], ["O", 0.9001, 0.9352, 0.6852], ["Ta", 0.1818, 0.6298, 0.5109]]}, "structure_after_r2scan": {"lattice_angstrom": [[11.592, 0.0, 0.0], [0.0, 11.592, 0.0], [0.0, 0.0, 33.702]], "sites_fractional": [["Ge", 0.9984, 0.0244, 0.4284], ["Ge", 0.1883, 0.2338, 0.4306], ["Ge", 0.0227, 0.4992, 0.4278], ["Ge", 0.2558, 0.8651, 0.4499], ["Ge", 0.4938, 0.97, 0.4245], ["Ge", 0.693, 0.2633, 0.4419], ["Ge", 0.5135, 0.5311, 0.4259], ["Ge", 0.7086, 0.7373, 0.4286], ["Ge", 0.1183, 0.3715, 0.3807], ["Sn", 0.3679, 0.1363, 0.3947], ["Ge", 0.1333, 0.903, 0.3897], ["Sn", 0.3361, 0.6482, 0.3956], ["Ge", 0.6201, 0.3904, 0.3857], ["Sn", 0.8431, 0.1461, 0.3933], ["Ge", 0.6192, 0.8645, 0.3794], ["Sn", 0.8841, 0.6417, 0.3927], ["Ge", 0.9893, 0.2476, 0.3432], ["Ge", 0.2568, 0.0065, 0.3432], ["Ge", 0.0121, 0.7641, 0.3459], ["Ge", 0.2535, 0.4972, 0.3436], ["Ge", 0.5029, 0.2567, 0.3452], ["Ge", 0.7469, 0.9982, 0.3438], ["Ge", 0.4852, 0.7386, 0.343], ["Ge", 0.7586, 0.5039, 0.3451], ["Ge", 0.125, 0.125, 0.3024], ["Ge", 0.375, 0.375, 0.3024], ["Ge", 0.125, 0.625, 0.3024], ["Ge", 0.375, 0.875, 0.3024], ["Ge", 0.625, 0.125, 0.3024], ["Ge", 0.875, 0.375, 0.3024], ["Ge", 0.625, 0.625, 0.3024], ["Ge", 0.875, 0.875, 0.3024], ["Ge", 0.0041, 0.9959, 0.2608], ["Ge", 0.2459, 0.2541, 0.2608], ["Ge", 0.0041, 0.4959, 0.2608], ["Ge", 0.2459, 0.7541, 0.2608], ["Ge", 0.5041, 0.9959, 0.2608], ["Ge", 0.7459, 0.2541, 0.2608], ["Ge", 0.5041, 0.4959, 0.2608], ["Ge", 0.7459, 0.7541, 0.2608], ["Ge", 0.125, 0.375, 0.2164], ["Sn", 0.375, 0.125, 0.2164], ["Ge", 0.125, 0.875, 0.2164], ["Sn", 0.375, 0.625, 0.2164], ["Ge", 0.625, 0.375, 0.2164], ["Sn", 0.875, 0.125, 0.2164], ["Ge", 0.625, 0.875, 0.2164], ["Sn", 0.875, 0.625, 0.2164], ["Ge", 0.0041, 0.2541, 0.172], ["Ge", 0.2459, 0.9959, 0.172], ["Ge", 0.0041, 0.7541, 0.172], ["Ge", 0.2459, 0.4959, 0.172], ["Ge", 0.5041, 0.2541, 0.172], ["Ge", 0.7459, 0.9959, 0.172], ["Ge", 0.5041, 0.7541, 0.172], ["Ge", 0.7459, 0.4959, 0.172], ["Ge", 0.125, 0.125, 0.1304], ["Ge", 0.375, 0.375, 0.1304], ["Ge", 0.125, 0.625, 0.1304], ["Ge", 0.375, 0.875, 0.1304], ["Ge", 0.625, 0.125, 0.1304], ["Ge", 0.875, 0.375, 0.1304], ["Ge", 0.625, 0.625, 0.1304], ["Ge", 0.875, 0.875, 0.1304], ["Ge", 0.01, 0.9897, 0.087], ["Ge", 0.239, 0.2605, 0.0888], ["Ge", 0.0094, 0.4932, 0.09], ["Ge", 0.2495, 0.753, 0.0849], ["Ge", 0.4979, 0.9993, 0.0905], ["Ge", 0.7479, 0.2471, 0.0894], ["Ge", 0.5112, 0.4969, 0.0853], ["Ge", 0.7455, 0.7542, 0.0901], ["Ge", 0.1316, 0.387, 0.0429], ["Sn", 0.3609, 0.1246, 0.0456], ["Ge", 0.1275, 0.8697, 0.0374], ["Sn", 0.427, 0.6724, 0.042], ["Ge", 0.6304, 0.366, 0.0436], ["Sn", 0.865, 0.1051, 0.0446], ["Ge", 0.5975, 0.852, 0.0511], ["Sn", 0.8733, 0.6166, 0.0474], ["Ge", 0.9908, 0.2604, 0.0103], ["Ge", 0.2746, 0.9765, 0.9955], ["Ge", 0.9818, 0.7465, 0.9975], ["Ge", 0.2769, 0.5165, 0.9945], ["Ge", 0.5174, 0.2255, 0.0049], ["Ge", 0.6985, 0.9923, 0.0061], ["Ge", 0.4621, 0.7694, 0.9728], ["Ge", 0.7864, 0.4556, 0.0033], ["O", 0.2502, 0.5952, 0.6271], ["O", 0.3657, 0.3358, 0.6251], ["O", 0.0285, 0.9357, 0.8075], ["O", 0.622, 0.9576, 0.8097], ["O", 0.3612, 0.3448, 0.8761], ["O", 0.6902, 0.5801, 0.6585], ["O", 0.939, 0.9132, 0.459], ["Ta", 0.0785, 0.568, 0.6103], ["O", 0.9482, 0.039, 0.5188], ["O", 0.8369, 0.0605, 0.8258], ["Ta", 0.3455, 0.698, 0.603], ["O", 0.5371, 0.4328, 0.9235], ["O", 0.78, 0.3565, 0.7776], ["O", 0.0833, 0.8568, 0.698], ["Ge", 0.1742, 0.5118, 0.8289], ["Ta", 0.3354, 0.0181, 0.6243], ["Ge", 0.1053, 0.1901, 0.752], ["O", 0.6989, 0.9679, 0.9541], ["O", 0.9664, 0.485, 0.8975], ["O", 0.6642, 0.7767, 0.8822], ["O", 0.0671, 0.1616, 0.9793], ["O", 0.4142, 0.3591, 0.55], ["O", 0.05, 0.6707, 0.9545], ["O", 0.6255, 0.6467, 0.8111], ["Ta", 0.0316, 0.1752, 0.5231], ["Ta", 0.4987, 0.2867, 0.5923], ["O", 0.8357, 0.7885, 0.5412], ["O", 0.4801, 0.0071, 0.5193], ["Ta", 0.3707, 0.3701, 0.4963], ["Ge", 0.3374, 0.8105, 0.8038], ["O", 0.0561, 0.4496, 0.6484], ["O", 0.2279, 0.7409, 0.4771], ["O", 0.4958, 0.6396, 0.6098], ["O", 0.6345, 0.1292, 0.0071], ["O", 0.2473, 0.448, 0.6979], ["O", 0.3032, 0.7568, 0.8502], ["O", 0.3121, 0.5194, 0.9313], ["O", 0.8542, 0.6879, 0.9004], ["Ge", 0.9103, 0.3453, 0.8982], ["Ta", 0.8328, 0.9112, 0.5039], ["O", 0.0893, 0.2676, 0.7079], ["O", 0.4669, 0.5902, 0.8646], ["Ta", 0.2752, 0.2554, 0.8384], ["O", 0.9245, 0.5898, 0.5882], ["O", 0.3069, 0.517, 0.5037], ["O", 0.1913, 0.1812, 0.5261], ["O", 0.5893, 0.4186, 0.6051], ["O", 0.483, 0.2296, 0.9535], ["O", 0.8879, 0.3003, 0.8481], ["O", 0.8002, 0.6011, 0.7359], ["Ge", 0.9087, 0.6536, 0.5417], ["O", 0.3923, 0.9488, 0.8066], ["O", 0.3748, 0.7442, 0.929], ["O", 0.4249, 0.7041, 0.7815], ["O", 0.2164, 0.1501, 0.8711], ["O", 0.3189, 0.5153, 0.8131], ["Ta", 0.3335, 0.6391, 0.8911], ["O", 0.7204, 0.0165, 0.5202], ["O", 0.1484, 0.3697, 0.8394], ["O", 0.6818, 0.7951, 0.7025], ["O", 0.9138, 0.4003, 0.4452], ["O", 0.6546, 0.0427, 0.6939], ["O", 0.0932, 0.5377, 0.4723], ["Ta", 0.4784, 0.5697, 0.808], ["O", 0.4912, 0.4189, 0.4638], ["O", 0.2935, 0.7007, 0.5526], ["O", 0.5946, 0.2057, 0.5532], ["O", 0.1673, 0.5917, 0.8757], ["O", 0.1883, 0.0668, 0.6413], ["O", 0.1084, 0.044, 0.7403], ["O", 0.6207, 0.6238, 0.4475], ["Ta", 0.5356, 0.1609, 0.6918], ["Ge", 0.7614, 0.669, 0.6919], ["Ge", 0.747, 0.9322, 0.7052], ["O", 0.8899, 0.7043, 0.6677], ["O", 0.0865, 0.5836, 0.7973], ["Ge", 0.682, 0.455, 0.9186], ["O", 0.0393, 0.7059, 0.5248], ["O", 0.2503, 0.2603, 0.9384], ["O", 0.0156, 0.253, 0.912], ["Ta", 0.743, 0.6708, 0.849], ["O", 0.3946, 0.1204, 0.5844], ["O", 0.3889, 0.1974, 0.4973], ["Ta", 0.0089, 0.6428, 0.9025], ["O", 0.9686, 0.2057, 0.7754], ["O", 0.3739, 0.399, 0.99], ["O", 0.7681, 0.3297, 0.9145], ["O", 0.2204, 0.9937, 0.5694], ["O", 0.731, 0.8302, 0.4699], ["O", 0.861, 0.8041, 0.9715], ["O", 0.6236, 0.2798, 0.7194], ["O", 0.4232, 0.1865, 0.8226], ["O", 0.608, 0.1488, 0.4642], ["O", 0.8392, 0.9215, 0.8963], ["O", 0.4117, 0.9104, 0.9844], ["Ta", 0.5029, 0.0676, 0.7973], ["Ge", 0.7676, 0.9414, 0.802], ["O", 0.3468, 0.8543, 0.6213], ["O", 0.7335, 0.3299, 0.4879], ["Ta", 0.137, 0.1472, 0.9276], ["Ge", 0.635, 0.3244, 0.7679], ["Ta", 0.9672, 0.9278, 0.8627], ["O", 0.4073, 0.8501, 0.4389], ["O", 0.6065, 0.7609, 0.9576], ["Ge", 0.1001, 0.4153, 0.6973], ["O", 0.0024, 0.9357, 0.6105], ["O", 0.401, 0.2591, 0.7014], ["Ge", 0.1, 0.0408, 0.5988], ["Ge", 0.3651, 0.3817, 0.6747], ["O", 0.8986, 0.3633, 0.9842], ["O", 0.2347, 0.3358, 0.4653], ["O", 0.2606, 0.9787, 0.4861], ["O", 0.9559, 0.3182, 0.5205], ["Ta", 0.0812, 0.8901, 0.7571], ["Ta", 0.9858, 0.8343, 0.6559], ["O", 0.7358, 0.5287, 0.96], ["O", 0.2205, 0.8248, 0.7711], ["O", 0.2173, 0.2218, 0.7835], ["O", 0.0477, 0.029, 0.8925], ["O", 0.22, 0.0156, 0.9487], ["Ta", 0.9428, 0.6027, 0.7667], ["O", 0.4223, 0.0454, 0.6676], ["O", 0.5381, 0.4314, 0.784], ["O", 0.0782, 0.7253, 0.6251], ["O", 0.5618, 0.2093, 0.6397], ["O", 0.0408, 0.7883, 0.876], ["O", 0.031, 0.1613, 0.5799], ["O", 0.0158, 0.4957, 0.7295], ["O", 0.1361, 0.528, 0.5609], ["Ta", 0.7438, 0.8268, 0.9311], ["O", 0.8261, 0.8218, 0.8256], ["Ge", 0.5964, 0.1046, 0.5149], ["Ta", 0.3914, 0.3523, 0.9333], ["Ta", 0.3243, 0.0725, 0.5259], ["O", 0.4866, 0.0872, 0.7452], ["O", 0.0741, 0.1455, 0.4582], ["Ta", 0.8378, 0.2219, 0.8055], ["O", 0.8115, 0.9555, 0.7524], ["Ge", 0.8611, 0.4083, 0.4935], ["O", 0.7068, 0.5291, 0.8745], ["O", 0.8417, 0.5493, 0.5109], ["O", 0.9772, 0.7552, 0.7565], ["O", 0.4718, 0.4913, 0.6777], ["O", 0.6509, 0.1924, 0.7971], ["O", 0.8659, 0.5983, 0.8161], ["Ge", 0.5625, 0.5304, 0.6386], ["O", 0.8633, 0.9349, 0.6731], ["Ta", 0.1805, 0.6214, 0.5113]]}, "definitions": "The barrier for holes is the channel's valence edge less the insulator's, and that for electrons is the insulator's conduction edge less the channel's. By our own rule, the glass's valence edge passes over one filled level for every 20 anions, which in oxides usually puts it 0.2 to 0.7 eV under the highest, and with nitrogen can put it further. Its conduction edge passes over up to as many empty levels that are spread over fewer than ten atoms.", "notes_on_the_results": {"caveats": ["The channel has next to no gap in this calculation, and any that the real one has would lower the barrier for electrons."]}, "run_times": ["r²SCAN and HSE06 on the channel's crystal in our DFT code (8 atoms): 55 s on 16 vCPUs (Intel Xeon).", "melt, quench and vibrations of the glass with PET-MAD, 6 runs (99 atoms): 1,919 to 2,270 s each on 4 vCPUs (AMD EPYC).", "r²SCAN relaxation of the glass in our DFT code, 6 runs (99 atoms): 188 to 647 s each on 16 vCPUs (AMD EPYC, Intel Xeon).", "levels of the glass in our DFT code, once with HSE06 and twice with dielectric-dependent PBE0, 6 runs (99 atoms): 262 to 554 s each on 16 vCPUs (AMD EPYC, Intel Xeon).", "melt and quench of the insulator on the channel with PET-MAD, 10 runs (236 atoms): 943 to 2,029 s each on 16 vCPUs (AMD EPYC).", "r²SCAN relaxation of the stack in our DFT code, 10 runs (236 atoms): 318 to 1,312 s each on 16 vCPUs (AMD EPYC, Intel Xeon)."]}